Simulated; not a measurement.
{"formula": "Tb3Fe5O12", "space_group": "Ia-3d", "property": "the elastic constants, and the bulk, shear and Young's moduli", "method": {"name": "small strains, starting from the crystal as relaxed in rVV10", "program": "VASP 6.6.1", "run_in": "rVV10", "as_run": ["VASP strained the relaxed crystal, in rVV10."], "in_general": "The cell is strained slightly along each independent direction, its atoms are relaxed, and the elastic constants are read from the stresses, in the ground state's own method and magnetic order. The moduli are Hill's means for a dense polycrystal at 0 K. They say how a perfect crystal gives at first, and nothing of when it yields or breaks. Our DFT code, VASP or ABINIT gives the forces and stresses, and our own scripts fit the constants to them. Outside our DFT code they also relax the atoms, and they correct VASP's stress for its cutoff.", "caveats": ["Our PAW files hold the 4f electrons of Tb in the core, as those of a trivalent ion, so its 4f moments and levels are left out unless a method treats that shell by name."]}, "notes": ["VASP strained the relaxed crystal, in rVV10."], "structure": {"cell": {"a": 12.484}, "sites": [["Tb", "24c", 0.125, 0, 0.25], ["Fe", "16a", 0, 0, 0], ["Fe", "24d", 0.375, 0, 0.25], ["O", "96h", 0.0279, 0.0567, 0.65]], "relaxed_in": "rVV10", "starting_structure": "a measured one from the Crystallography Open Database"}, "values": {"bulk_modulus_in_GPa": 153, "shear_modulus_in_GPa": 67, "Young's_modulus_in_GPa": 175}, "notes_on_the_results": {"notes": ["Elastic constants in GPa (atoms relaxed under strains of about 1%): C₁₁ = 243, C₁₂ = 107, C₄₄ = 65.8.", "A polycrystal, by Hill's mean: bulk modulus 153 GPa, shear modulus 66.7 GPa, Young's modulus 175 GPa, Poisson's ratio 0.31."]}, "run_times": {"this_calculation": ["The learned potential PET-OMat, finite-difference Hessian to precondition DFT's relaxation, 3 runs (80 atoms): 19 to 32 s each on 4 vCPUs (AMD EPYC), summing to 80 s.", "VASP, rVV10 relaxation in a fixed cell for the elastic constants, 3 runs (80 atoms, 4×4×4 k-mesh, spin-polarised): from 99 min (2 steps) to 8.2 h (3 steps) on 32 vCPUs, summing to 15 h.", "Together these used 485 vCPU-hours."]}}